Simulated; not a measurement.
{"formula": "Ni6Au2NS", "space_group": "R-3m", "property": "electric field gradients and quadrupole couplings", "method": {"name": "r²SCAN", "program": "our DFT code", "known_error": "These runs use's own PAW data, which differ from the ground state's."}, "notes": ["The gradients are for atoms at rest. Vzz is the tensor's principal value of largest size. A coupling is the size of eQVzz/h, for the isotope's tabulated quadrupole moment Q (Stone, IAEA, INDC(NDS)-0833, 2021).", "Spin–orbit coupling is left out, which can move the gradients at and beside Au. In our tests it moved some heavy elements' by next to nothing, and Bi's in Bi₂Se₃ by over half."], "caution": "Some of these results are doubtful; see the notes after them.", "values": {"sites": {"Ni": {"Vzz_1e21_V_per_m2": 5.99, "asymmetry": 0.35, "isotope": "61Ni", "quadrupole_coupling_size_MHz": 23.5, "highest_NQR_line_MHz": 12.0}, "Au": {"Vzz_1e21_V_per_m2": 3.11, "asymmetry": 0.0, "Vzz_axis": "along c", "isotope": "197Au", "quadrupole_coupling_size_MHz": 41.2, "highest_NQR_line_MHz": 20.6}, "N": {"Vzz_1e21_V_per_m2": 1.51, "asymmetry": 0.0, "isotope": "14N", "quadrupole_coupling_size_MHz": 0.746, "highest_NQR_line_MHz": 0.56}, "S": {"Vzz_1e21_V_per_m2": -2.24, "asymmetry": 0.0, "isotope": "33S", "quadrupole_coupling_size_MHz": 3.76, "highest_NQR_line_MHz": 1.88}}}, "structure": {"cell": {"a": 5.437, "c": 14.328}, "sites": [["Ni", "18h", 0.1654, 0.8346, 0.071], ["Au", "6c", 0, 0, 0.2402], ["N", "3a", 0, 0, 0], ["S", "3b", 0, 0, 0.5]], "relaxed_in": "r²SCAN", "starting_structure": "a calculated one from the Alexandria database"}, "ground_state": {"method": "r²SCAN", "program": "our DFT code", "energy_above_hull_meV_per_atom": 74, "magnetic_order": "none"}, "notes_on_the_results": {"notes": ["By Löwdin's projections in our DFT code, Au's d orbitals hold 9.78 electrons, and dxy + dx²−y² − (dxz + dyz)/2 − dz² is 0.00, with z along the axis of Vzz. These counts move charge from anions to cations, so they compare only between sites with like neighbours, and to about 0.03 electron. A positive imbalance makes Vzz more positive, but uneven p orbitals, which aren't counted, often outweigh it.", "The gradient at Au is less sure than the known error says. Those of linear gold(I) were 11 to 38% too small, and those of square-planar gold(III) up to 1.9 mm/s off, most of all where the measured one is near zero.", "The gradient at Ni is less sure than the known error says. In our repeats of gradients over 0.3 × 10²¹ V/m² that passed our other checks, our DFT code's and VASP's sizes differed by over a quarter at 17 of 48 sites of Ni, against 4% of the sites of most other elements.", "At Ni, N and S, a coarser mesh of k-points may change the gradient by up to a quarter, or by 0.04 × 10²¹ V/m² where it is small."]}, "run_times": {"this_property": ["Our DFT code, r²SCAN single point with electric field gradients (10 atoms, 15×15×15 k-mesh): 2.2 min on 4 vCPUs (Intel Xeon).", "Our DFT code, r²SCAN single point with electric field gradients on a coarser k-mesh as a check (10 atoms, 12×12×12 k-mesh): 1.7 min on 4 vCPUs (Intel Xeon).", "Our DFT code, r²SCAN single point (10 atoms, 9×9×9 k-mesh): 37 s on 4 vCPUs (Intel Xeon).", "Together these used 18 vCPU-minutes."]}}